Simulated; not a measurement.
{"formula": "Zr3Co2NiAl3", "space_group": "P-62m", "property": "magnetocrystalline anisotropy and orbital moments", "method": {"name": "r²SCAN with spin–orbit coupling, in the projected form, by second variation, summed by tetrahedra, without the spins' canting", "program": "dft", "known_error": "On 20 ferromagnetic metals in our tests, given their measured structures and orders, it had the measured easy direction for 16 and the anisotropy constant within a factor of two for 10, but another order can reverse its sign. r²SCAN has no unique form for spins that can tilt. On 60 random magnets with small cells, in the DFT code but with smearing, older PAW data and coarser k-meshes, the spin–orbit part in its multicollinear form, which we trust less, differed from the projected form's by a median of 21%, and had the other sign for 6."}, "notes": ["The anisotropy is for 0 K, and includes the dipolar energy. We haven't tested the orbital moments against measurements.", "The remaining notes are on the crystal's structure and ground state.", "r²SCAN can give a metal moments that are too large, or that the real one lacks, and can choose the wrong order."], "values": {"anisotropy_constant_MJ_per_m3": -0.12, "anisotropy_energy_meV_per_magnetic_atom": -0.051, "easy_plane_at_right_angles_to": "c", "direction_is_clear_of_the_k_point_error": true, "orbital_moments_μB": {"spins along c": {"Co": 0.038}, "spins along a": {"Co": 0.047}}}, "structure": {"cell": {"a": 6.966, "c": 3.37}, "sites": [["Zr", "3f", 0.411, 0, 0], ["Co", "2d", "1/3", "2/3", 0.5], ["Ni", "1a", 0, 0, 0], ["Al", "3g", 0.7504, 0, 0.5]], "relaxed_in": "r²SCAN", "starting_structure": "a calculated one from the Open Quantum Materials Database"}, "ground_state": {"method": "r²SCAN", "program": "dft", "energy_above_hull_meV_per_atom": 0, "magnetic_order": "antiferromagnetic"}, "notes_on_the_results": {"notes": ["In the calculated order, spins are parallel out to 3.37 Å, and opposed in all of the Co–Co pairs at 4.02 Å and in all at 5.25 Å. The real crystal's pattern can be another.", "Spin–orbit coupling is added to the collinear state by second variation. In r²SCAN the spin moments within atomic spheres are Co ±1.07 μB.", "The spins lie in the plane at right angles to c. Along c they cost 0.051 meV per magnetic atom more, so K = −0.115 MJ/m³, to within about 0.043 from the k-points and how they are summed.", "In meV per magnetic atom, the energy along a less that along c is made of −0.057 from spin–orbit coupling in second variation with smearing, +0.003 from removing the smearing and +0.003 from the dipolar fields between the atoms (without a sample's shape). Half the change in each element's spin–orbit energy is Zr −0.025, Co −0.065, Ni +0.028, Al +0.005. That splits what two elements cause together equally between them, and would add up to the first part if second order were exact.", "Orbital moments are means over a site's atoms, projected on orthogonalised (Löwdin) atomic orbitals, in second variation, and positive where parallel to the atom's spin.", "The dipolar part is summed over the spin density of the run without spin–orbit coupling. It leaves out each atom's field on itself, taking an atom to be all the points that lie nearest to it.", "In its projected form, r²SCAN sees the spin density only along the direction that is being tested, so a tilt of the spins away from that direction has no exchange field. Symmetry lets the spins cant when they lie along some of these directions. The projected form leaves out the energy of that canting, which can exceed the whole anisotropy, and reverse its sign.", "The finest k-mesh has 2,376 points. The directions' energies are summed on it by tetrahedra, which have no smearing but converge more slowly with the k-mesh. The density, the spin and orbital moments and the elements' shares have a Gaussian smearing of 0.1 eV. The PAW data and the cutoff, of 561 eV, are the defaults of the DFT code."]}, "run_times": {"this_property": ["r²SCAN single point (9 atoms, 297 k-points, spin-polarised): 48 s on 4 vCPUs (Intel Xeon).", "NumPy and SciPy, dipolar sum over the spin density: 12 s on 4 vCPUs (Intel Xeon).", "r²SCAN single point with force-theorem magnetic anisotropy, continued from the converged state (9 atoms, 297 k-points, 2,376-point k-mesh for the non-self-consistent bands, spin-polarised): 7.5 min on 4 vCPUs (Intel Xeon).", "Together these used 34 vCPU-minutes."]}}